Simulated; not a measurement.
{"formula": "C6H4Cu2N4S2", "space_group": "P2_1/c", "property": "band gap under pressure", "method": {"name": "r²SCAN+rVV10, from cells of slightly less and more volume with the shape and atoms relaxed, at 0 K", "program": "dft", "known_error": "In our tests of r²SCAN on nine mostly stiff crystals without moments, the gap's dE/d ln V was on average 1.0 eV from the measured one and its dE/dP 7 meV per GPa, though a soft crystal's error per GPa can be many times that."}, "notes": ["The remaining notes are on the crystal's structure and ground state.", "r²SCAN+rVV10 puts Cu's and Ag's filled d levels too high, so such a compound's gap is typically 0.6 to 1.1 eV too narrow, and can close."], "caution": "Some of these results are doubtful; see the notes after them.", "structure": {"cell": {"a": 5.729, "b": 13.639, "c": 6.394, "beta": 113.13}, "sites": [["Cu", "4e", 0.1814, 0.1785, 0.1295], ["C", "4e", 0.2498, 0.5034, 0.8814], ["C", "4e", 0.3729, 0.5753, 0.0383], ["C", "4e", 0.3979, 0.6705, 0.5586], ["N", "4e", 0.1757, 0.6681, 0.4734], ["N", "4e", 0.3751, 0.0725, 0.3419], ["H", "4e", 0.0464, 0.5064, 0.7845], ["H", "4e", 0.2692, 0.6365, 0.0685], ["S", "4e", 0.29, 0.1734, 0.8188]], "relaxed_in": "r²SCAN+rVV10", "starting_structure": "a measured one from the Crystallography Open Database"}, "values": {"gap_slope_with_pressure_meV_per_GPa": 5.9, "gap_slope_with_log_volume_eV": -0.11, "least_direct_gap_slope_with_log_volume_eV": -0.09, "hydrostatic_bulk_modulus_GPa": 18.4}, "ground_state": {"method": "r²SCAN+rVV10", "program": "dft", "energy_above_hull_meV_per_atom": 268, "band_gap_eV": 1.06, "magnetic_order": "none"}, "notes_on_the_results": {"notes": ["With 2% less and more volume (steps of 0.02 in ln V), and the shape and atoms relaxed, the pressure changes by +0.40 and −0.34 GPa, which is a bulk modulus of 18.4 GPa. Each 1% of volume changes a by 0.25%, b by 0.77% and c by 0.16%, and the angles too.", "The r²SCAN+rVV10 gap changes by +2 meV when squeezed and by −3 meV when stretched, so dE/d ln V is −0.11 eV and dE/dP is 5.9 meV per GPa.", "The least direct gap changes by +1 meV when squeezed and by −2 meV when stretched, so its dE/d ln V is −0.09 eV and its dE/dP is 4.8 meV per GPa.", "A slope of under 1 eV in the volume is within the method's error, so even its sign is unsure."]}, "run_times": {"this_property": ["r²SCAN+rVV10 relaxation in a fixed cell, 9 runs (36 atoms, 96 k-points): from 27 s (4 steps) to 59 s (7 steps) on 16 vCPUs (AMD EPYC), summing to 5.9 min.", "r²SCAN+rVV10 single point with band energies, 3 runs (36 atoms, 24 k-points, bands at 35 k-points): 10 to 12 s each on 16 vCPUs (AMD EPYC), summing to 33 s.", "Together these used 1.7 vCPU-hours."]}}